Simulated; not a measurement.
{"formula": "Sb2Se3", "space_group": "Pnma", "property": "band gap", "method": {"name": "HSE06, without phonons or spin–orbit coupling, but for the values that name the coupling", "program": "dft", "known_error": "In our tests on 27 semiconductors to which it gave under 1 eV, HSE06 missed the measured gap by 0.2 eV on average."}, "notes": ["The change that spin–orbit coupling makes to the gap is from HSE06 made self-consistent with it.", "In our tests on 16 gaps under 4 eV, HSE06 with the coupling was 0.2 eV narrower than measured on average, and it can be 1 eV narrower in an ionic crystal.", "The remaining notes are on the crystal's structure and ground state.", "A crystal with this formula and space group has been made, but this one began from another, predicted structure, and needn't have the same arrangement of atoms."], "caution": "The crystal's structure or ground state is in some doubt; see the notes after the results.", "values": {"band_gap_eV": 0.89, "gap_type": "direct", "valence_top_at": "Γ", "conduction_bottom_at": "Γ", "least_direct_gap_eV": 0.89, "band_gap_with_spin_orbit_eV": 0.81, "least_direct_gap_with_spin_orbit_eV": 0.81}, "measured": ["Measured: band gap 1.2 eV (orthorhombic).", "Measured: band gap 1.2 eV (300 K).", "Measured: smallest direct gap 1.17 eV (orthorhombic, 298 K).", "Measured: smallest direct gap 1.22 eV."], "structure": {"cell": {"a": 12.557, "b": 3.818, "c": 12.446}, "sites": [["Sb", "4c", 0.0339, 0.25, 0.2383], ["Sb", "4c", 0.2453, 0.25, 0.442], ["Se", "4c", 0.1109, 0.25, 0.961], ["Se", "4c", 0.2403, 0.25, 0.2336], ["Se", "4c", 0.485, 0.25, 0.8837]], "relaxed_in": "r²SCAN+rVV10", "starting_structure": "a calculated one from the Alexandria database"}, "ground_state": {"method": "r²SCAN+rVV10", "program": "dft", "energy_above_hull_meV_per_atom": 67, "band_gap_eV": 0.61, "band_gap_with_spin_orbit_eV": 0.54, "magnetic_order": "none"}, "notes_on_the_results": {"notes": ["The remaining notes are on the crystal's structure and ground state.", "The crystal lies 67 meV per atom above another structure of this formula, a measured one (COD 1537807) in space group Pnma too but with its atoms arranged differently."]}, "run_times": {"this_property": ["HSE06 single point with band energies (20 atoms, 32 k-points, bands at 1 k-point): 41 s on 32 vCPUs (AMD EPYC).", "HSE06 single point (20 atoms, 6 k-points): 20 s on 16 vCPUs (AMD EPYC).", "HSE06+SOC single point (20 atoms, 6 k-points): 70 s on 32 vCPUs (AMD EPYC).", "Together these used 65 vCPU-minutes."]}}